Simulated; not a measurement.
{"formula": "Bi4O7", "space_group": "P-1", "property": "point defect", "of": {"defect": "F on O's site", "site": ["O", "2i", 0.2861, 0.0463, 0.4372]}, "method": {"name": "r²SCAN supercell at one k-point, searched from several starting structures in PBEsol, corrected for its size, and set against HSE06's band edges", "program": "VASP 6.6.1, with our DFT code for the band edges and the permittivity, and pydefect 0.10.1 for the correction", "known_error": "Twenty donors' levels were 0.15 eV from measured ones on average, but the seven deeper than 0.1 eV were 0.4 off and the worst 1.4; formation energies were 0.5 eV off for Schottky and Frenkel pairs, nearly all in halides, and a like calculation of neutral oxygen vacancies was 0.8 eV off."}, "notes": ["Charges from +1 to −1 were calculated, in a supercell of 66 atoms whose images lie 10.2 Å apart. There, at one mean-value k-point, away from Γ, VASP relaxed eleven defect structures with PBEsol, and then, with r²SCAN, the best at each charge that the defect held. A relaxation stops, often at its first step in the second functional, once it is predicted to gain under 4 meV more in the first or 8 meV in the second, and that gain is counted. One that runs out of steps may have up to 50 meV left. The size correction (after Kumagai and Oba) uses a static permittivity of 22 to 46 by axis. Of three sites it is on the one that is lowest at a charge of +1, by 0.01 and 0.57 eV in PBEsol. Its other charges were started only there, and on another site its levels may differ. Of the seven sites that O has, only three were calculated.", "Only the nearest neighbours are listed, so longer bonds may be left out.", "The remaining notes are on the crystal's structure and ground state.", "The gap in r²SCAN is typically 20 to 30% too narrow, by our tests."], "caution": "Some of these results are doubtful; see the notes after them.", "structure": {"cell": {"a": 6.768, "b": 7.008, "c": 7.817, "alpha": 72.69, "beta": 88.8, "gamma": 76.67}, "sites": [["Bi", "1a", 0, 0, 0], ["Bi", "1b", 0, 0, 0.5], ["Bi", "2i", 0.2631, 0.4889, 0.3807], ["Bi", "2i", 0.2739, 0.5193, 0.875], ["Bi", "2i", 0.4837, 0.0065, 0.7586], ["O", "2i", 0.1113, 0.9113, 0.7733], ["O", "2i", 0.1017, 0.6817, 0.535], ["O", "2i", 0.1063, 0.6836, 0.1304], ["O", "2i", 0.2861, 0.0463, 0.4372], ["O", "2i", 0.2844, 0.068, 0.0234], ["O", "2i", 0.4758, 0.3759, 0.6907], ["O", "2i", 0.4739, 0.3387, 0.132]], "relaxed_in": "r²SCAN", "starting_structure": "a measured one from the Crystallography Open Database"}, "values": {"host_band_gap_eV": 2.19, "stable_charges": null, "transition_levels": [{"charges": "+1/0", "above_valence_band_eV": null, "below_conduction_band_eV": null}], "formation_energy_with_fermi_level_at_valence_band_top_eV": {"+1": -0.84, "0": null}, "formation_energy_with_fermi_level_in_mid_gap_eV": 0.26, "growth_for_these_energies": {"chemical_potentials_from_elements_at_0_K_eV": {"F": -2.79, "O": -0.33}, "in_equilibrium_with": ["solid Bi₂O₃ from the Materials Project", "solid BiOF from the Materials Project"]}}, "ground_state": {"method": "r²SCAN", "program": "our DFT code", "energy_above_hull_meV_per_atom": 0, "magnetic_order": "none"}, "notes_on_the_results": {"notes": ["Aligned by the mean electrostatic potential, HSE06's valence-band top lies 0.46 eV below r²SCAN's, and its conduction-band bottom 0.23 eV above r²SCAN's, whose gap is 1.49 eV with the supercell's settings. These values leave out spin–orbit coupling, which narrows the ground state's gap by 0.04 eV. Unless it is said below, a deep level stays put while those edges move, so its depth changes by that edge's shift.", "The level (+1/0) isn't settled: at a charge of 0, the search for a trapped electron found only one that has at most a quarter of its orbital on any one atom, and whose depth this method can't give. Such a carrier can still be a small polaron that one atom shares with its neighbours. By r²SCAN or r²SCAN+rVV10, with the self-interaction taken out, most that we examined had over two thirds of their orbital on seven atoms.", "At a charge of +1, it has 2 Bi at 2.19 to 2.39 Å, where O had 2 Bi at 2.06 to 2.21 Å. At a charge of −1, it has 2 Bi at 2.21 to 2.42 Å, where O had 2 Bi at 2.06 to 2.21 Å.", "By these energies the crystal can't form from O₂ at 1000 K and 1 bar (−1.10 eV for O), so the growth that needs the least of that gas is taken, whether or not it is the best.", "These further numbers aren't settled. A state at a charge of 0 isn't counted, since a carrier might trap itself more deeply. If it is counted, then by r²SCAN's own states, at +1, 0 and −1, the metastable (+1/0) lies 0.64 eV below the conduction-band bottom. At a charge of 0 the search for a trapped electron found one that is bound by 0.70 eV, but only 22% of it lies on its leading atom. The distortion that traps the electron costs 0.74 eV, so that its light would peak at 0.75 eV.", "At a charge of −1, but for the move of the conduction-band bottom to HSE06's, electrons are bound hardly more deeply than in the perfect crystal, if at all, and may lie on the host. So that charge isn't counted. Whether a charge more negative than 0 is stable isn't known, since that turns on an energy that this method can't give.", "These numbers aren't settled, and are only for information. The charges that came out stable are +1 and −1. With the Fermi level at the valence-band top, the formation energy came out at 1.34 eV or less at a charge of 0 and 1.85 eV at −1. A bound isn't a run's energy, but that of the next charge with a weakly bound carrier added. Counted from the valence-band top, the runs put the level (+1/−1) at 1.34 eV.", "With the Fermi level less than 0.84 eV above the valence-band top its energy is below zero, so it would form until it had pushed the Fermi level back."]}, "run_times": {"this_property": ["Our DFT code, r²SCAN single point (22 atoms, 36 k-points): 19 s on 4 vCPUs (Intel Xeon Platinum 8488C).", "Our DFT code, HSE06 single point with band energies (22 atoms, 36 k-points, bands at 5 k-points): 4.5 min on 16 vCPUs (AMD EPYC).", "Our DFT code, r²SCAN single point with band energies (22 atoms, 60 k-points, bands at 4 k-points): 7 s on 16 vCPUs (AMD EPYC).", "Our DFT code, r²SCAN DFPT Γ-point phonons, permittivity and Born charges with their ground state (22 atoms, 48 k-points, 48-point k-mesh for the density and further k-points of its own for the field's response): 3.1 min on 16 vCPUs (AMD EPYC).", "pydefect, finite-size charge corrections, 18 runs: 2 to 6 s each on 4 vCPUs, summing to 47 s.", "Its runs, timed or not, include those on the perfect crystal, and any on an element, but not those behind its hull of competing phases."]}}